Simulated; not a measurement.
{"formula": "NiCu7", "space_group": "Fm-3m", "property": "dilute substitutional solute", "of": {"solute": "Fe"}, "method": {"name": "r²SCAN supercell, relaxed in a fixed cell and corrected for its strain", "program": "dft", "known_error": "In pure non-magnetic metals, plain r²SCAN missed 22 measured heats of solution by 0.13 eV on average and up to 0.5, 32 changes of volume by 0.6 Å³ and up to 3.8, with transition metals' the worst, and 18 bindings with a vacancy by 0.07 eV and up to 0.2, and all three heats at saturation were 0.3 to 0.7 eV too high; no compound was checked."}, "notes": ["Those differ slightly, which adds to the error of any difference between the runs, and can by itself fail a check.", "One atom of Fe took the place of one of Cu or Ni in a supercell of 64 atoms that repeats every 10.1 Å, and the atoms were relaxed in the fixed cell. Each of three unlike sites was calculated.", "An element's sites are numbered in the order in which the structure lists them."], "values": {"replaces": "Cu", "site": ["Cu", "24d", 0, 0.25, 0.25], "heat_of_solution_from_its_element_eV": 0.45, "chemical_potential_of_the_replaced_atom_for_that_heat_from_its_element_eV": 0.0, "heat_of_solution_at_saturation_eV": 0.99, "change_of_volume_Å3_per_solute_atom": 1.3, "solute_moment_μB": 3.1}, "structure": {"cell": {"a": 7.119}, "sites": [["Ni", "4a", 0, 0, 0], ["Cu", "4b", 0.5, 0.5, 0.5], ["Cu", "24d", 0, 0.25, 0.25]], "relaxed_in": "r²SCAN", "starting_structure": "a calculated one from the Alexandria database"}, "ground_state": {"method": "r²SCAN", "program": "dft", "energy_above_hull_meV_per_atom": 6, "magnetic_order": "none"}, "notes_on_the_results": {"notes": ["Its heat of solution on Cu2 is 0.45 eV, counted from ferromagnetic bcc Fe (space group Im-3m). That is for the growth of the host that favours the solute most, with a chemical potential, counted from the element at 0 K, of 0.00 eV for Cu, in equilibrium with elemental Cu. The heat would be 0.71 eV on Ni and 0.85 eV on Cu1, in the growth that favours each. At saturation the heat on Cu2 is 0.99 eV, with chemical potentials, counted from the elements at 0 K, of −0.54 eV for Fe and 0.00 eV for Cu, in equilibrium with elemental Cu, elemental Ni and solid FeNi₈ from Alexandria. That heat depends on how stable solid FeNi₈ really is, for which only a predicted structure was used. The higher the heat at saturation, the less dissolves. r²SCAN puts the magnetic metal Fe too low in energy beside many of its compounds, so a heat that is counted from it may be some tenths of an eV too high, above all where the solute loses its moment.", "With the Fe on Cu2, relaxing moves the nearest atoms: 2 Ni by 0.05 Å inwards; 10 Cu by 0.01 Å outwards. The Fe stays on the site, and as nearest neighbours has 2 Ni at 2.47 Å and 10 Cu at 2.53 Å. By the cell's stress and the host's bulk modulus, each atom of Fe would swell the crystal by 1.3 Å³, or 11% of a mean atom's volume. The Fe has a moment of 3.11 μB. A real solute's may fluctuate or be screened, which this calculation can't show, and its size and heat depend on it. The cell has a net moment of 4.04 μB, along the solute's. The host's largest moments, up to 0.30 μB, are on 2 Ni at 2.5 Å from the solute's site.", "On Ni the Fe would change the volume by +2.8 Å³, has a moment of 2.95 μB, and has 12 Cu at 2.54 Å. On Cu1 it would change the volume by +1.7 Å³, has a moment of 2.94 μB, and has 12 Cu at 2.53 Å.", "No site between the atoms was calculated. Each cell was relaxed again after the Fe had been pushed 0.3 Å off its place, so that no symmetry could hold it. That lowered the cell's energy by 0.04 eV for the lone Fe on Ni and 0.07 eV for the lone Fe on Cu1, and the results above are for those forms. A lower form may still have been missed. Zero-point motion and the entropy of vibrations are left out."]}, "run_times": {"this_property": ["Choice of a supercell: 3 s on 16 vCPUs (AMD EPYC).", "r²SCAN single point (8 atoms, 12×12×12 k-mesh): 12 s on 4 vCPUs (Intel Xeon 6975P-C).", "r²SCAN single point, 2 runs (8 atoms, 12×12×12 k-mesh): 10 s each on 4 vCPUs (AMD EPYC).", "r²SCAN single point, 4 runs (64 atoms, spin-polarised): from 89 s (3×3×3 k-mesh) to 5.2 min (6×6×6 k-mesh) on 16 vCPUs (AMD EPYC), summing to 16 min.", "r²SCAN single point, 2 runs (64 atoms, 6×6×6 k-mesh, spin-polarised): 12 min each on 32 vCPUs.", "r²SCAN relaxation in a fixed cell, 12 runs (64 atoms, 3×3×3 k-mesh): from 14 s (3 steps) to 6.4 min (spin-polarised, 5 steps) on 16 vCPUs (AMD EPYC), summing to 25 min.", "r²SCAN single point, 4 runs (64 atoms, spin-polarised): from 1.9 min (3×3×3 k-mesh) to 10 min (6×6×6 k-mesh) on 16 vCPUs (AMD EPYC), summing to 22 min.", "r²SCAN relaxation in a fixed cell, 2 runs (64 atoms, 3×3×3 k-mesh, spin-polarised, 4 steps): 5.0 to 5.2 min each on 16 vCPUs (AMD EPYC).", "Together these used 33 vCPU-hours.", "Its runs, timed or not, include those on the perfect crystal, but not any shared ones behind its elements' energies and its competing phases."]}}